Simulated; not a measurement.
{"formula": "EuRh2Ge2", "space_group": "I4/mmm", "property": "Mössbauer parameters", "of": {"nucleus": "151Eu"}, "method": {"name": "r²SCAN", "program": "dft", "known_error": "In our tests its isomer shifts missed 26 measured ones by 1.3 mm/s on average, of a range of 14."}, "notes": ["The parameters are for atoms at rest. Velocities are for the γ ray of 21.54 keV. The coupling is eQVzz, for the ground level's tabulated quadrupole moment Q of +903 mb (Stone, IAEA, INDC(NDS)-0833, 2021).", "The isomer shift is against EuF₃, from the density at the nucleus by a straight line that is fitted to the measured shifts of 26 sites. It spreads the shifts of Eu(II) about half as widely again as they are measured. For Eu(III) it has held only in oxides and a fluoride. Beside Cl and Br, r²SCAN left that ion partly divalent, and its shift 4 mm/s too low. We haven't compared this nucleus's calculated couplings with measured ones.", "Spin–orbit coupling is left out, which can move the gradients at and beside Eu. In our tests it moved some heavy elements' by next to nothing, and Bi's in Bi₂Se₃ by over half.", "The gradients are those of the magnetic state, whose order, uneven filling of the orbitals or slight distortion can give a site a gradient or an asymmetry that the structure's symmetry forbids.", "In a metal, Eu that is really trivalent or of intermediate valence can come out too nearly divalent, with a shift that is several mm/s too low.", "The remaining notes are on the crystal's structure and ground state.", "r²SCAN puts Eu's filled 4f levels too high, which narrows the gap of a compound of divalent Eu or closes it, and its volume can be 5% too small.", "r²SCAN can choose the wrong magnetic order in a metal."], "caution": "The crystal's structure or ground state is in some doubt; see the notes after the results.", "values": {"sites": {"Eu": {"isomer_shift_mm_per_s": -8.5, "quadrupole_coupling_mm_per_s": -12.75, "Vzz_1e21_V_per_m2": -10.1, "asymmetry": 0, "Vzz_axis": "along c"}}}, "structure": {"cell": {"a": 4.163, "c": 10.589}, "sites": [["Eu", "2a", 0, 0, 0], ["Rh", "4d", 0, 0.5, 0.25], ["Ge", "4e", 0, 0, 0.3715]], "relaxed_in": "r²SCAN", "starting_structure": "a calculated one from the Materials Project"}, "ground_state": {"method": "r²SCAN", "program": "dft", "energy_above_hull_meV_per_atom": 0, "magnetic_order": "ferromagnetic", "kind_of_order_is_decided_in_this_method": false}, "notes_on_the_results": {"notes": ["No hyperfine field is given, since in our tests at Eu and Gd its contact part was 3 to 8 times the whole measured field.", "The remaining notes are on the crystal's structure and ground state.", "The magnetic order is undecided, since the lowest states are too close to rank with confidence."]}, "run_times": {"this_property": ["r²SCAN single point with electric field gradients (5 atoms, 4,608 k-points, spin-polarised): 47 s on 16 vCPUs (AMD EPYC).", "r²SCAN single point with electric field gradients (5 atoms, 2,025 k-points, spin-polarised): 78 s on 4 vCPUs (AMD EPYC).", "Together these used 18 vCPU-minutes."]}}